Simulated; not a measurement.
{"formula": "Ni3Rh3Ga2", "space_group": "Pmmm", "property": "relaxed structure and formation energy", "method": {"name": "r²SCAN", "program": "dft", "known_error": "On magnetic metals in our tests, it missed measured formation enthalpies by 0.08 eV per atom and volumes by 2% on average. Its competing phases and elements may have used any of our builds. Put on one zero, their energies agreed within 0.13 meV per atom in nine of ten, but about one magnetic run in fifty ended in another state."}, "notes": ["A learned potential took the relaxation's first steps, and DFT finished it. No distortion of lower symmetry was looked for, except any that an order of spins or orbitals brings, so the crystal may be unstable against one.", "The hull is built from a list of measured and predicted phases of these elements, in the same method. Most of those were relaxed by a learned potential and then loosely by DFT, which in a few left the potential's cell as it was.", "In our tests the cohesive energies of 22 transition metals missed by 0.4 eV per atom on average, and a compound carries its elements' errors in proportion.", "The states at the Fermi level are averaged over about 0.1 eV.", "A label such as Ni1 counts that element's sites, in the structure's order.", "The formation energy is relative to ferromagnetic fcc Ni, fcc Rh and α-Ga.", "Our list of phases has no other structure of this formula, so none was compared.", "r²SCAN can give a metal moments that are too large, or that the real one lacks, and can choose the wrong order."], "caution": "Some of these results are doubtful; see the notes after them.", "values": {"formation_energy_eV_per_atom": -0.322, "energy_above_hull_meV_per_atom": 83, "cohesive_energy_eV_per_atom": 4.82, "band_gap_eV": 0.0, "states_at_fermi_level_per_eV_per_atom": 0.67, "unenhanced_sommerfeld_coefficient_mJ_per_K2_per_mol_of_atoms": 1.57, "density_g_per_cm3": 10.31, "volume_Å3_per_atom": 12.57, "magnetic_order": "antiferromagnetic", "kind_of_order_is_decided_in_this_method": false, "net_moment_μB_per_formula_unit": 0.0, "dimensions_of_bonding": 3, "is_polar": false, "nearest_neighbours_Å": {"Ni–Ni": 2.5, "Ni–Rh": 2.52, "Rh–Ga": 2.52}, "neighbours": {"Ni1": "4 Ni at 2.50 Å, 4 Ga at 2.53 Å and 6 Rh (4 at 2.92 and 2 at 2.95 Å)", "Ni2": "3 Ni (2 at 2.50 and 1 at 2.85 Å), 6 Rh (2 at 2.52, 2 at 2.56 and 2 at 2.58 Å) and 4 Ga at 2.92 Å", "Rh1": "6 Ni (4 at 2.56 and 2 at 2.95 Å), 4 Ga at 2.56 Å and 4 Rh at 2.92 Å", "Rh2": "4 Ga at 2.52 Å, 8 Ni (4 at 2.52 and 4 at 2.92 Å) and 2 Rh at 2.95 Å", "Rh3": "4 Ga at 2.54 Å, 4 Ni at 2.58 Å and 6 Rh (4 at 2.92 and 2 at 2.95 Å)", "Ga": "6 Rh (2 at 2.52, 2 at 2.54 and 2 at 2.56 Å), 6 Ni (2 at 2.53 and 4 at 2.92 Å) and 2 Ga at 2.91 and 2.99 Å"}, "lowest_mixture_of_other_formulas": [{"formula": "NiRh3Ga2", "space_group": "P-3m1", "share_of_atoms": 0.75, "formation_energy_eV_per_atom": -0.539, "structure_is_by_analogy": true}, {"formula": "Ni", "share_of_atoms": 0.25}], "energy_above_that_mixture_meV_per_atom": 83}, "structure": {"cell": {"a": 4.106, "b": 4.153, "c": 5.896}, "sites": [["Ni", "1a", 0, 0, 0], ["Ni", "2s", 0.5, 0, 0.2413], ["Rh", "1c", 0, 0, 0.5], ["Rh", "1f", 0.5, 0.5, 0], ["Rh", "1h", 0.5, 0.5, 0.5], ["Ga", "2r", 0, 0.5, 0.2466]], "relaxed_in": "r²SCAN", "before_relaxation": {"source": "a calculated one from the Alexandria database", "space_group": "Pmmm", "cell": {"a": 4.121, "b": 4.161, "c": 6.033}, "sites": [["Ni", "1a", 0, 0, 0], ["Ni", "2s", 0.5, 0, 0.2403], ["Rh", "1c", 0, 0, 0.5], ["Rh", "1f", 0.5, 0.5, 0], ["Rh", "1h", 0.5, 0.5, 0.5], ["Ga", "2r", 0, 0.5, 0.2458]]}}, "notes_on_the_results": {"notes": ["The magnetic order is undecided, since the lowest states are too close to rank with confidence."]}, "run_times": {"relaxation_and_ground_state": ["The learned potential PET-OMat, first guess at the structure, which DFT may not use (8 atoms): 9 s on 4 vCPUs (AMD EPYC).", "r²SCAN single point, 37 runs: from 8 s (8 atoms, 288 k-points, light settings) to 41 s (16 atoms, 144 k-points, spin-polarised, light settings) on 4 vCPUs (AMD EPYC), summing to 14 min.", "r²SCAN single point, 10 runs (spin-polarised): from 11 s to 31 s (both of those: 16 atoms, 144 k-points, light settings) on 16 vCPUs, summing to 3.4 min.", "r²SCAN relaxation, 4 runs (spin-polarised): from 17 s (8 atoms, 392 k-points, 6 steps) to 44 s (16 atoms, 420 k-points, 5 steps) on 16 vCPUs (AMD EPYC), summing to 1.8 min.", "r²SCAN single point with band energies (16 atoms, 420 k-points, bands at 204 k-points, spin-polarised): 39 s on 16 vCPUs (AMD EPYC).", "Together these used 2.5 vCPU-hours."]}}